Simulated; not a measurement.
{"formula": "Pu2RuPt3Si4", "space_group": "P-4m2", "property": "Mössbauer parameters", "of": {"nucleus": "99Ru"}, "method": {"name": "r²SCAN", "program": "dft", "known_error": "In our tests its isomer shifts missed 11 measured ones by 0.06 mm/s on average, of a range of 1.9."}, "notes": ["The parameters are for atoms at rest. Velocities are for the γ ray of 89.4 keV. The coupling is eQVzz, for the excited level's tabulated quadrupole moment Q of +231 mb (Stone, IAEA, INDC(NDS)-0833, 2021).", "The hyperfine field rests on the calculated magnetic order, leaves out its orbital and dipolar parts, which can be as large, and isn't given as a value. In our tests on two oxides, with parallel spins, it was 0.9 and 2.9 times the measured one.", "The isomer shift is against Ru metal, from the density at the nucleus by a straight line that is fitted to the measured shifts of 11 sites. Four of those are complex ions, which we calculated in salts of our own choice. We haven't compared this nucleus's calculated couplings with measured ones.", "Spin–orbit coupling is left out, which can move the gradients at and beside Pu and Pt. In our tests it moved some heavy elements' by next to nothing, and Bi's in Bi₂Se₃ by over half.", "The gradients are those of the magnetic state, whose order, uneven filling of the orbitals or slight distortion can give a site a gradient or an asymmetry that the structure's symmetry forbids.", "The remaining notes are on the crystal's structure and ground state.", "A partly filled 5f shell has several states in r²SCAN, and a calculation can end in one that is up to 0.1 eV per atom above the lowest, with another gap and another ranking of the magnetic orders. In our tests, r²SCAN's volumes for metals with moments on plutonium ran from 6% too small to 10% too large.", "The ground state's moments on plutonium are the spins alone, without the orbital moments that spin–orbit coupling brings. The real moments on plutonium, and their order, may be quite different, and in many such metals they vanish.", "DFT can miss strong correlation in the 5f bands of plutonium, so the real states at the Fermi level may be quite different.", "r²SCAN can give a metal moments that are too large, or that the real one lacks, and can choose the wrong order."], "caution": "The crystal's structure or ground state is in some doubt; see the notes after the results.", "structure": {"cell": {"a": 4.173, "c": 9.869}, "sites": [["Pu", "2g", 0, 0.5, 0.2543], ["Ru", "1a", 0, 0, 0], ["Pt", "1b", 0.5, 0.5, 0], ["Pt", "2g", 0, 0.5, 0.6247], ["Si", "1c", 0.5, 0.5, 0.5], ["Si", "1d", 0, 0, 0.5], ["Si", "2g", 0, 0.5, 0.8704]], "relaxed_in": "r²SCAN", "starting_structure": "a calculated one from the Alexandria database"}, "values": {"sites": {"Ru": {"isomer_shift_mm_per_s": -0.38, "quadrupole_coupling_mm_per_s": -0.34, "Vzz_1e21_V_per_m2": -4.42, "asymmetry": 0.13, "Vzz_axis": "along c", "contact_hyperfine_field_T": null}}}, "ground_state": {"method": "r²SCAN", "program": "dft", "energy_above_hull_meV_per_atom": 0, "magnetic_order": "antiferromagnetic"}, "notes_on_the_results": {"notes": ["At Ru the calculation gives a contact hyperfine field of size 0.6 T.", "By Löwdin's projections, Ru's d orbitals hold 7.47 electrons, and dxy + dx²−y² − (dxz + dyz)/2 − dz² is −0.20, with z along the axis of Vzz. These counts move charge from anions to cations, so they compare only between sites with like neighbours, and to about 0.03 electron. A positive imbalance makes Vzz more positive, but uneven p orbitals, which aren't counted, often outweigh it.", "The remaining notes are on the crystal's structure and ground state.", "In its magnetic order, a distortion shifts atoms by up to 0.01 Å, which is averaged out in the structure that is given."]}, "run_times": {"this_property": ["r²SCAN single point with electric field gradients, 2 runs (20 atoms, spin-polarised): 2.6 min (252 k-points) and 8.3 min (540 k-points) on 16 vCPUs (Intel Xeon).", "r²SCAN single point (20 atoms, 252 k-points, spin-polarised): 4.1 min on 16 vCPUs (Intel Xeon).", "Together these used 4.0 vCPU-hours."]}}